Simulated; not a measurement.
{"formula": "MgNb2O6", "space_group": "Pbcn", "property": "the electronic and static permittivities, Born charges and optical vibrations at Γ", "method": {"name": "the dielectric response, starting from the crystal as relaxed in r²SCAN+rVV10", "program": "our DFT code", "run_in": "r²SCAN+rVV10", "as_run": ["Our DFT code calculated the response to a field by perturbation theory in r²SCAN, and the vibrations at Γ from displacements in r²SCAN+rVV10, for the relaxed crystal."], "by_quantity": ["birefringence: r²SCAN, of the electrons alone, at long wavelengths; in size", "electronic permittivity: r²SCAN", "refractive index: r²SCAN, of the electrons alone, at long wavelengths"], "in_general": "Perturbation theory gives the electronic permittivity and, except in most magnets, the Born charges. Where it can't take the ground state's functional, another stands in. Harmonic vibrations give the ions' part. Against measurements, r²SCAN's electronic permittivity was typically 5% off (HSE06's 2%), at worst 31% high or 66% low, and the top frequency 3%. Across 120 crystals, r²SCAN's static permittivity was typically 4% off below 20, and 21% above. Our DFT code gives the electrons' response and force constants. A repeat uses VASP. Our own scripts take slopes where runs give only forces or Berry phases, impose symmetry and sum rules, find the modes, and apply Gonze and Lee's formulas."}, "notes": ["Our DFT code calculated the response to a field by perturbation theory in r²SCAN, and the vibrations at Γ from displacements in r²SCAN+rVV10, for the relaxed crystal."], "values": {"electronic_permittivity": "4.57 (in r²SCAN)", "static_permittivity": 21.2, "refractive_index": "2.139 (in r²SCAN)", "birefringence": "0.201 (in r²SCAN)", "lowest_optical_vibration_at_Γ_in_cm⁻¹": 77, "highest_vibration_at_Γ_without_the_longitudinal_shift_in_cm⁻¹": 911, "highest_vibration_at_Γ_with_the_longitudinal_shift_in_cm⁻¹": 911}, "structure": {"cell": {"a": 14.183, "b": 5.691, "c": 5.015}, "sites": [["Mg", "4c", 0, 0.1655, 0.25], ["Nb", "8d", 0.1595, 0.3153, 0.7493], ["O", "8d", 0.0794, 0.1139, 0.5894], ["O", "8d", 0.0953, 0.3949, 0.0727], ["O", "8d", 0.2443, 0.3765, 0.4215]], "relaxed_in": "r²SCAN+rVV10", "starting_structure": "a measured one from the Crystallography Open Database"}, "notes_on_the_results": {"notes": ["Electronic permittivity ε∞, with the ions held: 4.20 along a, 4.46 along b and 5.06 along c, with a mean of 4.57. Well below the gap and above the vibrations, the mean gives a refractive index of 2.139, and the birefringence is 0.201.", "Born charges in e, as means over directions: Mg +2.73 (principal values +2.28, +2.40 and +3.50), Nb +5.80 (principal values +4.54, +5.84 and +7.01), O1 −2.16 (principal values −3.82, −1.39 and −1.28), O2 −2.47 (principal values −4.09, −2.13 and −1.18), O3 −2.53 (principal values −4.30, −2.41 and −0.88).", "Static permittivity, with the ions free and the cell held: 13.6 along a, 19.0 along b and 30.8 along c, with a mean of 21.2. Of the 16.6 that the ions add to the mean, 2.47 comes from the vibration at 231 cm⁻¹ (kinetic energy 63% O, 22% Nb and 15% Mg), 1.69 from that at 165 cm⁻¹ (71% Nb and 24% O) and 1.56 from that at 304 cm⁻¹ (56% O and 42% Mg). The lowest vibration that adds 0.1 or more is at 139 cm⁻¹ (88% Nb), and adds 0.85. The polar vibrations' mean frequency, weighted by what each adds and taken over inverse squares, is 241 cm⁻¹.", "Optical vibrations at Γ, without the longitudinal shift, run from 77 to 911 cm⁻¹, and number 105. The lowest one's kinetic energy is 76% Nb and 24% O, and the highest one's 87% O and 13% Nb. With the field that a long polar wave brings, the polar vibrations reach 910 cm⁻¹ at most, so the highest frequency is still the 911 of one that isn't polar."]}, "run_times": {"this_calculation": ["Our DFT code, r²SCAN+rVV10 finite-difference Γ-point phonons with their ground state (36 atoms, 24 k-points): 4.9 min on 16 vCPUs (Intel Xeon).", "Our DFT code, r²SCAN DFPT permittivity and Born charges with their ground state (36 atoms, 24 k-points, further k-points of its own for the field's response): 23 s on 16 vCPUs (Intel Xeon).", "Together these used 84 vCPU-minutes."]}}